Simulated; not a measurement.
{"formula": "Cu4O(AsO4)2", "space_group": "P-1", "property": "infrared spectrum", "method": {"name": "r²SCAN, from the harmonic vibrations at Γ and the Born charges, with those charges from Berry phases, and with the electronic permittivity in HSE06", "program": "dft", "known_error": "In our tests of r²SCAN on 200 measured infrared and Raman lines of 41 crystals, half of the frequencies were within 1.6% and nine in ten within 7%, soft ones worst, but no intensity was compared with a measurement; none of those tests was on a magnet."}, "notes": ["In our tests HSE06's electronic permittivity was 5% below the measured one in MnO, and 7 to 25% below PBEsol+U's in four oxides.", "By symmetry, the optical modes are 45Ag, seen in Raman spectra alone; and 42Au, seen in infrared spectra alone.", "Only a few kinds of bond are examined in naming a mode's motion, so it may also stretch others.", "The lines are at their harmonic, transverse frequencies. Stability away from Γ wasn't calculated. Intensities are areas, averaged over directions and for a mole of the formula as it's written. A relative one has the largest as 100, and is null where symmetry forbids the line. Only the main shares of the kinetic energy are given.", "The remaining notes are on the crystal's structure and ground state.", "r²SCAN can choose the wrong magnetic order, or give one to a crystal that really has none."], "caution": "The crystal's structure or ground state is in some doubt; see the notes after the results.", "values": {"infrared_active_lines": 42, "strongest_line_cm-1": 724, "its_intensity_km_per_mol": 1059, "total_intensity_km_per_mol": 8273, "highest_polar_longitudinal_frequency_cm-1": 919, "lines": [{"frequency_cm-1": 49, "symmetry": "Ag", "relative_intensity": null, "raman_active": true, "kinetic_energy": "Cu 72%, O 15%"}, {"frequency_cm-1": 62, "symmetry": "Au", "relative_intensity": 2, "raman_active": false, "kinetic_energy": "Cu 88%"}, {"frequency_cm-1": 67, "symmetry": "Ag", "relative_intensity": null, "raman_active": true, "kinetic_energy": "Cu 61%, O 25%"}, {"frequency_cm-1": 76, "symmetry": "Ag", "relative_intensity": null, "raman_active": true, "kinetic_energy": "Cu 43%, O 38%, As 18%"}, {"frequency_cm-1": 90, "symmetry": "Ag", "relative_intensity": null, "raman_active": true, "kinetic_energy": "Cu 77%, O 16%"}, {"frequency_cm-1": 91, "symmetry": "Au", "relative_intensity": 10, "raman_active": false, "kinetic_energy": "Cu 71%, O 21%"}, {"frequency_cm-1": 91, "symmetry": "Ag", "relative_intensity": null, "raman_active": true, "kinetic_energy": "Cu 70%, O 19%"}, {"frequency_cm-1": 96, "symmetry": "Ag", "relative_intensity": null, "raman_active": true, "kinetic_energy": "Cu 44%, O 33%, As 22%"}, {"frequency_cm-1": 102, "symmetry": "Au", "relative_intensity": 2, "raman_active": false, "kinetic_energy": "Cu 67%, O 23%"}, {"frequency_cm-1": 109, "symmetry": "Au", "relative_intensity": 3, "raman_active": false, "kinetic_energy": "O 60%, Cu 28%"}, {"frequency_cm-1": 113, "symmetry": "Ag", "relative_intensity": null, "raman_active": true, "kinetic_energy": "O 45%, Cu 38%, As 17%"}, {"frequency_cm-1": 121, "symmetry": "Ag", "relative_intensity": null, "raman_active": true, "kinetic_energy": "O 45%, As 28%, Cu 27%"}, {"frequency_cm-1": 121, "symmetry": "Au", "relative_intensity": 3, "raman_active": false, "kinetic_energy": "O 52%, As 26%, Cu 22%"}, {"frequency_cm-1": 131, "symmetry": "Ag", "relative_intensity": null, "raman_active": true, "kinetic_energy": "Cu 56%, O 29%, As 15%"}, {"frequency_cm-1": 136, "symmetry": "Au", "relative_intensity": 2, "raman_active": false, "kinetic_energy": "O 38%, Cu 32%, As 30%"}, {"frequency_cm-1": 141, "symmetry": "Au", "relative_intensity": 4, "raman_active": false, "kinetic_energy": "Cu 75%, O 17%"}, {"frequency_cm-1": 143, "symmetry": "Ag", "relative_intensity": null, "raman_active": true, "kinetic_energy": "Cu 42%, O 38%, As 20%"}, {"frequency_cm-1": 147, "symmetry": "Ag", "relative_intensity": null, "raman_active": true, "kinetic_energy": "O 50%, Cu 28%, As 22%"}, {"frequency_cm-1": 158, "symmetry": "Au", "relative_intensity": 7, "raman_active": false, "kinetic_energy": "O 49%, Cu 43%"}, {"frequency_cm-1": 165, "symmetry": "Ag", "relative_intensity": null, "raman_active": true, "kinetic_energy": "Cu 44%, O 36%, As 20%"}, {"frequency_cm-1": 165, "symmetry": "Au", "relative_intensity": 9, "raman_active": false, "kinetic_energy": "O 45%, Cu 40%, As 15%"}, {"frequency_cm-1": 174, "symmetry": "Au", "relative_intensity": 2, "raman_active": false, "kinetic_energy": "O 46%, Cu 41%"}, {"frequency_cm-1": 178, "symmetry": "Ag", "relative_intensity": null, "raman_active": true, "kinetic_energy": "O 45%, Cu 39%, As 16%"}, {"frequency_cm-1": 179, "symmetry": "Au", "relative_intensity": 0, "raman_active": false, "kinetic_energy": "Cu 54%, O 30%, As 17%"}, {"frequency_cm-1": 183, "symmetry": "Au", "relative_intensity": 1, "raman_active": false, "kinetic_energy": "O 49%, Cu 29%, As 22%"}, {"frequency_cm-1": 184, "symmetry": "Ag", "relative_intensity": null, "raman_active": true, "kinetic_energy": "Cu 51%, O 36%"}, {"frequency_cm-1": 187, "symmetry": "Ag", "relative_intensity": null, "raman_active": true, "kinetic_energy": "Cu 50%, O 41%"}, {"frequency_cm-1": 203, "symmetry": "Au", "relative_intensity": 2, "raman_active": false, "kinetic_energy": "Cu 51%, O 42%"}, {"frequency_cm-1": 206, "symmetry": "Ag", "relative_intensity": null, "raman_active": true, "kinetic_energy": "O 47%, Cu 30%, As 23%"}, {"frequency_cm-1": 217, "symmetry": "Au", "relative_intensity": 5, "raman_active": false, "kinetic_energy": "Cu 50%, O 42%"}, {"frequency_cm-1": 224, "symmetry": "Ag", "relative_intensity": null, "raman_active": true, "kinetic_energy": "Cu 48%, O 39%"}, {"frequency_cm-1": 231, "symmetry": "Ag", "relative_intensity": null, "raman_active": true, "kinetic_energy": "O 55%, Cu 36%"}, {"frequency_cm-1": 248, "symmetry": "Au", "relative_intensity": 6, "raman_active": false, "kinetic_energy": "O 49%, Cu 40%"}, {"frequency_cm-1": 249, "symmetry": "Ag", "relative_intensity": null, "raman_active": true, "kinetic_energy": "O 54%, Cu 36%"}, {"frequency_cm-1": 258, "symmetry": "Ag", "relative_intensity": null, "raman_active": true, "kinetic_energy": "Cu 38%, O 34%, As 28%"}, {"frequency_cm-1": 261, "symmetry": "Au", "relative_intensity": 4, "raman_active": false, "kinetic_energy": "O 59%, Cu 23%, As 18%"}, {"frequency_cm-1": 272, "symmetry": "Au", "relative_intensity": 2, "raman_active": false, "kinetic_energy": "Cu 60%, O 27%"}, {"frequency_cm-1": 278, "symmetry": "Au", "relative_intensity": 2, "raman_active": false, "kinetic_energy": "O 57%, As 23%, Cu 20%"}, {"frequency_cm-1": 282, "symmetry": "Ag", "relative_intensity": null, "raman_active": true, "kinetic_energy": "O 39%, Cu 34%, As 26%"}, {"frequency_cm-1": 293, "symmetry": "Au", "relative_intensity": 15, "raman_active": false, "kinetic_energy": "O 56%, As 24%, Cu 19%"}, {"frequency_cm-1": 298, "symmetry": "Au", "relative_intensity": 10, "raman_active": false, "kinetic_energy": "O 56%, Cu 33%"}, {"frequency_cm-1": 306, "symmetry": "Ag", "relative_intensity": null, "raman_active": true, "kinetic_energy": "O 66%, Cu 21%", "motion": "bends AsO₄ groups"}, {"frequency_cm-1": 309, "symmetry": "Ag", "relative_intensity": null, "raman_active": true, "kinetic_energy": "O 67%, Cu 18%", "motion": "bends AsO₄ groups"}, {"frequency_cm-1": 311, "symmetry": "Au", "relative_intensity": 9, "raman_active": false, "kinetic_energy": "O 55%, Cu 27%, As 18%"}, {"frequency_cm-1": 320, "symmetry": "Ag", "relative_intensity": null, "raman_active": true, "kinetic_energy": "Cu 43%, O 41%, As 17%"}, {"frequency_cm-1": 338, "symmetry": "Ag", "relative_intensity": null, "raman_active": true, "kinetic_energy": "O 66%, Cu 31%", "motion": "stretches Cu–O"}, {"frequency_cm-1": 347, "symmetry": "Au", "relative_intensity": 4, "raman_active": false, "kinetic_energy": "O 55%, Cu 25%, As 20%"}, {"frequency_cm-1": 349, "symmetry": "Au", "relative_intensity": 3, "raman_active": false, "kinetic_energy": "O 75%, As 15%"}, {"frequency_cm-1": 360, "symmetry": "Ag", "relative_intensity": null, "raman_active": true, "kinetic_energy": "O 56%, Cu 23%, As 21%"}, {"frequency_cm-1": 368, "symmetry": "Au", "relative_intensity": 17, "raman_active": false, "kinetic_energy": "O 70%, As 20%", "motion": "bends AsO₄ groups"}, {"frequency_cm-1": 380, "symmetry": "Ag", "relative_intensity": null, "raman_active": true, "kinetic_energy": "O 74%, As 18%", "motion": "bends AsO₄ groups"}, {"frequency_cm-1": 408, "symmetry": "Ag", "relative_intensity": null, "raman_active": true, "kinetic_energy": "O 80%, Cu 15%", "motion": "stretches Cu–O"}, {"frequency_cm-1": 419, "symmetry": "Au", "relative_intensity": 8, "raman_active": false, "kinetic_energy": "O 73%, Cu 18%", "motion": "stretches Cu–O"}, {"frequency_cm-1": 435, "symmetry": "Ag", "relative_intensity": null, "raman_active": true, "kinetic_energy": "O 75%", "motion": "stretches Cu–O"}, {"frequency_cm-1": 437, "symmetry": "Au", "relative_intensity": 40, "raman_active": false, "kinetic_energy": "O 85%", "motion": "bends AsO₄ groups"}, {"frequency_cm-1": 438, "symmetry": "Au", "relative_intensity": 3, "raman_active": false, "kinetic_energy": "O 83%", "motion": "bends AsO₄ groups"}, {"frequency_cm-1": 438, "symmetry": "Ag", "relative_intensity": null, "raman_active": true, "kinetic_energy": "O 86%", "motion": "bends AsO₄ groups"}, {"frequency_cm-1": 449, "symmetry": "Ag", "relative_intensity": null, "raman_active": true, "kinetic_energy": "O 89%", "motion": "bends AsO₄ groups"}, {"frequency_cm-1": 457, "symmetry": "Au", "relative_intensity": 4, "raman_active": false, "kinetic_energy": "O 81%", "motion": "stretches Cu–O"}, {"frequency_cm-1": 474, "symmetry": "Au", "relative_intensity": 16, "raman_active": false, "kinetic_energy": "O 85%", "motion": "bends AsO₄ groups"}, {"frequency_cm-1": 481, "symmetry": "Ag", "relative_intensity": null, "raman_active": true, "kinetic_energy": "O 87%", "motion": "bends AsO₄ groups"}, {"frequency_cm-1": 486, "symmetry": "Ag", "relative_intensity": null, "raman_active": true, "kinetic_energy": "O 87%", "motion": "bends AsO₄ groups"}, {"frequency_cm-1": 486, "symmetry": "Au", "relative_intensity": 37, "raman_active": false, "kinetic_energy": "O 83%", "motion": "bends AsO₄ groups"}, {"frequency_cm-1": 504, "symmetry": "Au", "relative_intensity": 16, "raman_active": false, "kinetic_energy": "O 88%", "motion": "bends AsO₄ groups"}, {"frequency_cm-1": 511, "symmetry": "Ag", "relative_intensity": null, "raman_active": true, "kinetic_energy": "O 86%", "motion": "bends AsO₄ groups"}, {"frequency_cm-1": 516, "symmetry": "Ag", "relative_intensity": null, "raman_active": true, "kinetic_energy": "O 87%", "motion": "bends AsO₄ groups"}, {"frequency_cm-1": 522, "symmetry": "Au", "relative_intensity": 9, "raman_active": false, "kinetic_energy": "O 93%", "motion": "bends AsO₄ groups"}, {"frequency_cm-1": 549, "symmetry": "Au", "relative_intensity": 64, "raman_active": false, "kinetic_energy": "O 83%", "motion": "stretches Cu–O"}, {"frequency_cm-1": 550, "symmetry": "Ag", "relative_intensity": null, "raman_active": true, "kinetic_energy": "O 85%", "motion": "stretches Cu–O"}, {"frequency_cm-1": 574, "symmetry": "Au", "relative_intensity": 42, "raman_active": false, "kinetic_energy": "O 91%", "motion": "stretches Cu–O"}, {"frequency_cm-1": 577, "symmetry": "Ag", "relative_intensity": null, "raman_active": true, "kinetic_energy": "O 91%", "motion": "stretches Cu–O"}, {"frequency_cm-1": 718, "symmetry": "Ag", "relative_intensity": null, "raman_active": true, "kinetic_energy": "O 86%", "motion": "stretches As–O antisymmetrically"}, {"frequency_cm-1": 724, "symmetry": "Au", "relative_intensity": 100, "raman_active": false, "kinetic_energy": "O 86%", "motion": "stretches As–O antisymmetrically"}, {"frequency_cm-1": 738, "symmetry": "Au", "relative_intensity": 6, "raman_active": false, "kinetic_energy": "O 85%", "motion": "stretches As–O antisymmetrically"}, {"frequency_cm-1": 778, "symmetry": "Au", "relative_intensity": 45, "raman_active": false, "kinetic_energy": "O 85%", "motion": "stretches As–O antisymmetrically"}, {"frequency_cm-1": 779, "symmetry": "Ag", "relative_intensity": null, "raman_active": true, "kinetic_energy": "O 88%", "motion": "stretches As–O"}, {"frequency_cm-1": 784, "symmetry": "Ag", "relative_intensity": null, "raman_active": true, "kinetic_energy": "O 84%, As 16%", "motion": "stretches As–O antisymmetrically"}, {"frequency_cm-1": 798, "symmetry": "Ag", "relative_intensity": null, "raman_active": true, "kinetic_energy": "O 85%", "motion": "stretches As–O antisymmetrically"}, {"frequency_cm-1": 801, "symmetry": "Au", "relative_intensity": 62, "raman_active": false, "kinetic_energy": "O 90%", "motion": "stretches As–O"}, {"frequency_cm-1": 814, "symmetry": "Ag", "relative_intensity": null, "raman_active": true, "kinetic_energy": "O 87%", "motion": "stretches As–O"}, {"frequency_cm-1": 819, "symmetry": "Au", "relative_intensity": 57, "raman_active": false, "kinetic_energy": "O 83%, As 17%", "motion": "stretches As–O antisymmetrically"}, {"frequency_cm-1": 836, "symmetry": "Ag", "relative_intensity": null, "raman_active": true, "kinetic_energy": "O 87%", "motion": "stretches As–O"}, {"frequency_cm-1": 839, "symmetry": "Au", "relative_intensity": 62, "raman_active": false, "kinetic_energy": "O 88%", "motion": "stretches As–O"}, {"frequency_cm-1": 840, "symmetry": "Ag", "relative_intensity": null, "raman_active": true, "kinetic_energy": "O 85%, As 15%", "motion": "stretches As–O antisymmetrically"}, {"frequency_cm-1": 849, "symmetry": "Au", "relative_intensity": 32, "raman_active": false, "kinetic_energy": "O 94%", "motion": "stretches As–O"}, {"frequency_cm-1": 854, "symmetry": "Ag", "relative_intensity": null, "raman_active": true, "kinetic_energy": "O 93%", "motion": "stretches As–O"}, {"frequency_cm-1": 861, "symmetry": "Au", "relative_intensity": 55, "raman_active": false, "kinetic_energy": "O 84%, As 16%", "motion": "stretches As–O antisymmetrically"}]}, "structure": {"cell": {"a": 6.386, "b": 7.708, "c": 8.275, "alpha": 99.44, "beta": 112.18, "gamma": 97.86}, "sites": [["Cu", "2i", 0.0946, 0.3534, 0.2328], ["Cu", "2i", 0.1441, 0.8795, 0.5856], ["Cu", "2i", 0.3468, 0.8323, 0.0516], ["Cu", "2i", 0.3797, 0.614, 0.7565], ["As", "2i", 0.1307, 0.2354, 0.8506], ["As", "2i", 0.4993, 0.7109, 0.4144], ["O", "2i", 0.0057, 0.9282, 0.345], ["O", "2i", 0.0332, 0.7671, 0.0287], ["O", "2i", 0.1689, 0.4419, 0.8133], ["O", "2i", 0.1971, 0.7803, 0.792], ["O", "2i", 0.2286, 0.3072, 0.4696], ["O", "2i", 0.3422, 0.7217, 0.5401], ["O", "2i", 0.3753, 0.1816, 0.9874], ["O", "2i", 0.3764, 0.5089, 0.2523], ["O", "2i", 0.5014, 0.1196, 0.6903]], "relaxed_in": "r²SCAN", "starting_structure": "a measured one from the Crystallography Open Database"}, "ground_state": {"method": "r²SCAN", "program": "dft", "energy_above_hull_meV_per_atom": 14, "magnetic_order": "antiferromagnetic"}, "notes_on_the_results": {"notes": ["The Born charges, as means over directions and each element's atoms, are 2.06 for Cu, 3.93 for As and −1.79 for O. A line's dipole needn't follow from the mean Born charges, since their principal values run from 1.16 to 2.62 for Cu and from −3.22 to −0.96 for O.", "The remaining notes are on the crystal's structure and ground state.", "Without a U, the gap in r²SCAN of a compound with moments on an open d shell can be several times too narrow."]}, "run_times": {"this_property": ["r²SCAN finite-difference Γ-point phonons with their ground state (60 atoms, 36 k-points, spin-polarised): 4.6 h on 16 vCPUs (Intel Xeon).", "r²SCAN single point with Berry-phase polarisation, 91 runs (60 atoms, 80 k-points, spin-polarised): 2.6 to 9.8 min each on 16 vCPUs, summing to 7.6 h.", "HSE06 single point (60 atoms, 12 k-points, spin-polarised): 2.5 min on 16 vCPUs (AMD EPYC).", "HSE06 DFPT permittivity and Born charges with their ground state (60 atoms, 12 k-points, further k-points of its own for the field's response, spin-polarised): 68 min on 32 vCPUs (Intel Xeon).", "Together these used 232 vCPU-hours."]}}